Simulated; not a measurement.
{"formula": "Pr3PtI3", "space_group": "I4_132", "property": "band gap", "method": {"name": "HSE06, without phonons or spin–orbit coupling", "program": "our DFT code", "known_error": "In our tests HSE06 closed several narrow gaps, of up to 0.3 eV, and an optical one of 0.75 eV. A zero can also be false where the real crystal has a lower symmetry."}, "notes": ["The calculation keeps the crystal's symmetry, so it could miss a gap that needs orbitals or charges to order, or atoms to pair.", "The remaining notes are on the crystal's structure and ground state.", "Pr is calculated as trivalent, with its 4f electrons held in the core, so their moment and levels are left out. Its PAW file is pslibrary's, regenerated with an added f projector that was set by agreement with VASP.", "The ground state's values with spin–orbit coupling are our DFT code's without it, plus the changes that VASP finds in r²SCAN, since our DFT code can't add it with our PAW files that hold 4f electrons in the core."], "values": {"band_gap_eV": 0.0}, "structure": {"cell": {"a": 12.504}, "sites": [["Pr", "24g", 0.125, 0.1063, 0.3563], ["Pt", "8a", 0.125, 0.125, 0.125], ["I", "24h", 0.125, 0.3859, 0.8641]], "relaxed_in": "r²SCAN+rVV10", "starting_structure": "a calculated one from the Materials Project"}, "ground_state": {"method": "r²SCAN+rVV10", "program": "our DFT code", "energy_above_hull_meV_per_atom": 0, "band_gap_eV": 0.0, "band_gap_with_spin_orbit_eV": 0.0, "magnetic_order_without_4f_moments": "none"}, "notes_on_the_results": {"notes": ["The remaining notes are on the crystal's structure and ground state.", "The crystal's relaxation began in space group I4_122 with 28 atoms in the primitive cell, and ended within 0.03 Å of the higher symmetry of space group I4_132."]}, "run_times": {"this_property": ["Our DFT code, HSE06 single point with band energies (28 atoms, 16 k-points, bands at 4 k-points): 12 min on 32 vCPUs (AMD EPYC).", "Our DFT code, HSE06 single point (28 atoms, 16 k-points): 4.9 min on 32 vCPUs (Intel Xeon).", "Together these used 9.3 vCPU-hours."]}}